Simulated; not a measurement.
{"fragment": "cyclo[C(CC)CCHCHCH]", "formula": "C7H3", "face": "NiAl(110)", "about": "Part of a network of reactions for the thermal atomic layer deposition of NiAl on itself. The slab was cut from the crystal at rev-vdW-DF2's lattice (a = 2.881 Å), and is 6.2 Å thick, with its lowest 50% of atoms held and Al and Ni outermost. In rev-vdW-DF2 it had the lowest surface energy of 8 endings of 5 low-index faces that aren't polar, each in its smallest cell, at chemical potentials midway between those of the film's equilibria with its two neighbouring solids. In rev-vdW-DF2's tests of this slab with Cl, CO and an adatom, a finer k-mesh than the energies' moved an energy of adsorption by up to 0.02 eV (1.2%), a wider cell (where the site was the same) by 0.01 eV (1.1%), and more held layers by 0.04 eV (2.9%), where the percentages are of those energies' mean size.", "method": "Plane-wave PAW DFT. rev-vdW-DF2 made the structures and vibrations, from starts that learned potentials proposed, and r²SCAN+rVV10, optB88-vdW and RPBE are single points on those structures. optB88-vdW is close kin to rev-vdW-DF2, so their agreement shows little, and RPBE has no dispersion, so it binds large fragments too weakly. A star marks what is adsorbed. Each fragment is alone in its cell on a clean face, where a film that grows is crowded and rough. Energies are electronic, with no zero-point energy unless they say so. The slab is Al32Ni32, with its lowest 32 atoms held, in a cell of 0.94 nm² by 25 Å, with a dipole correction. Its k-mesh is 2×2 shifted for structures and 3×3 for energies, which are extrapolated from a Gaussian smearing of 0.2 eV. Each energy had a search for lower electronic states. rev-vdW-DF2's also tested for a magnet, and the other methods have spin only where it found one. Free molecules and solids were relaxed in rev-vdW-DF2 too, in cells and meshes of their own, and each method has one cutoff for them and the slab. Atoms count as bonded within 1.22 times the sum of their covalent radii plus 0.1 Å, and hollows of different stacking aren't told apart. Wavenumbers are with the slab held still, so by the reduced mass the stretch of a bond to one of its atoms is too low, by up to about half where that atom is much the lighter.", "search": "The learned potential PET-MAD relaxed 112 starts, which were made by docking it at random sites. It then tried 96 changes to the lowest. Another learned potential relaxed 144 more starts. DFT relaxed 5 of the proposed structures.", "known_errors": ["Against 9 binding energies of H, O and small molecules on Ru, Rh and Ir, derived from measurements, the mean absolute error was 0.33 eV (29% of the mean size) in rev-vdW-DF2, 0.49 (43%) in r²SCAN+rVV10, 0.33 (29%) in optB88-vdW and 0.29 (25%) in RPBE. In rev-vdW-DF2, all of them were too strong. RPBE's error is mostly that of NH₃ and two alkanes, which it binds too weakly or not at all. In rev-vdW-DF2, 7 differences between them of over 0.2 eV (0.61 on average) were 25% off, and 100% had the right sign. So rev-vdW-DF2 missed our pass mark (0.2 eV and 25%, with differences under 50% off and 85% right in sign). Trends between faces are barely tested. No measured case had a halogen, a precursor or a large ligand, or was on Mo or a compound.", "A random 75 early fragments were searched again, about three times as hard and from another seed. In rev-vdW-DF2 that found a state over 0.1 eV lower (3% of a mean formation energy) in 6 of them, by at most 0.8 eV. The larger ones among them had had about 50 to 65 starts on PET-MAD, where later ones have 112."], "first_starts_that_became_something_else_on_PET-MAD": {"[C][C][C]1[C]2[CH][CH][CH]12*": 1, "cyclo[C(C)C(C)CHCHCH]*": 1}, "formation_energy_eV": {"reaction": "7 CH4(g) → cyclo[C(CC)CCHCHCH]* + 12.5 H2(g)", "rev-vdW-DF2": 9.61, "r²SCAN+rVV10": 10.58, "optB88-vdW": 9.55, "RPBE": 11.63, "range": "2.08 eV, 20% of their mean size (1.03 eV without RPBE)", "signs": "agree"}, "in_rev-vdW-DF2": {"bonded": "C to 1 Al and 2 Ni; C to 1 Al and 1 Ni (×2); C to 1 Al", "bonds_to_the_slab_Å": {"C1–Al(s)": [1.96], "C1–Ni(s)": [2.02, 2.09], "C2–Ni(s)": [2.01], "C2–Al(s)": [2.24], "C3–Al(s)": [2.29], "C4–Al(s)": [2.0], "C4–Ni(s)": [2.13]}, "own_bonds_Å": {"C1–C2": 1.32, "C2–C3": 1.4, "C3–C4": 1.49, "C4–C5": 1.42, "C5–C7": 1.43, "C3–C9": 1.44, "C7–C9": 1.38}, "bader_charge_e": -2.21, "bader_charges_e": {"C1": -0.78, "C2": -0.51, "C3": -0.16, "C4": -0.76, "C5": -0.07, "C7": -0.03, "C9": -0.03}, "work_function_eV": {"clean": 4.89, "with_it": 4.57}, "d_band_centre_of_the_bonded_atoms_when_clean_eV": -1.53, "largest_move_of_a_slab_atom_Å": 0.16, "wavenumbers_cm-1": "59 135 193 226 238 278 320 390 424 525 570 602 628 735 786 813 886 909 1027 1050 1129 1180 1229 1308 1369 1448 1662 3106 3118 3134", "poses_and_their_eV_above_it_on_the_structures_mesh": [["C to 1 Al and 2 Ni; C to 1 Al and 1 Ni (×2); C to 1 Al", 0.0], ["C to 2 Al and 2 Ni; C to 1 Al and 1 Ni (×2); C to 1 Al and 2 Ni; C to 1 Ni; C to 1 Al", 0.3], ["C to 2 Al and 2 Ni; C to 1 Ni; C to 1 Al and 1 Ni", 0.31]], "structure_Å": "C1 0.00 0.00 1.13; C2 -1.27 0.14 1.46; C3 -2.42 0.70 2.05; C4 -3.77 0.32 1.55; C5 -4.67 1.00 2.41; H6 -5.74 0.83 2.46; C7 -3.93 1.77 3.37; H8 -4.38 2.38 4.15; C9 -2.58 1.59 3.17; H10 -1.76 2.02 3.74; Al(s) 1.33 -1.01 0.10; Ni(s) -1.26 -1.02 -0.18; Ni(s) 0.45 1.51 -0.14; Al(s) -2.15 1.52 -0.07; Al(s) -3.78 -1.04 0.08; Ni(s) -4.63 1.44 -0.05"}, "run_times": ["a search for a fragment's poses with the learned potential PET-MAD (74 atoms): 529 s on 16 vCPUs (AMD EPYC).", "relaxations with a learned potential, and not DFT (74 atoms): 23 s on one shared H100.", "rev-vdW-DF2 relaxation of a slab, 6 runs (64 to 74 atoms): 23 to 146 s each on 16 vCPUs (AMD EPYC, Intel Xeon).", "rev-vdW-DF2 single point on a slab, with a search for lower electronic states, 3 runs (64 to 74 atoms): 12 to 315 s each on 16 vCPUs (AMD EPYC).", "r²SCAN+rVV10 single point on a slab, with a search for lower electronic states, 2 runs (64 to 74 atoms): 68 to 84 s each on 16 vCPUs (AMD EPYC).", "optB88-vdW single point on a slab, with a search for lower electronic states, 2 runs (64 to 74 atoms): 25 to 46 s each on 16 vCPUs (AMD EPYC).", "RPBE single point on a slab, with a search for lower electronic states, 2 runs (64 to 74 atoms): 17 to 41 s each on 16 vCPUs (AMD EPYC).", "rev-vdW-DF2 force constants of an adsorbate by finite differences in the DFT code, 2 runs (74 atoms): 398 to 431 s each on 16 vCPUs (AMD EPYC)."]}